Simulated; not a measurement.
{"formula": "Pb2ZrTiO6", "space_group": "Cm", "property": "spin–orbit splittings at the band edges", "method": {"name": "r²SCAN with spin–orbit coupling", "program": "dft", "known_error": "In our tests on 11 semiconductors with no atom heavier than tellurium, r²SCAN's split-off energies were typically 5% under the measured ones (in Carrier and Wei, arXiv:cond-mat/0403409), while its gaps are usually too narrow, and its spin splittings have had only one test against measurement (Sakano et al., arXiv:1205.3005)."}, "notes": ["The bands, and so the gap, were made self-consistent with spin–orbit coupling, with no atom moved.", "Coordinates of k are in the reciprocal axes of the conventional cell.", "The remaining notes are on the crystal's structure and ground state.", "In a wide-gap oxide of Ti, V, Nb, Ta, Mo or W, the gap in r²SCAN is typically 0 to 15% below the measured edge of absorption, by our tests.", "With spin–orbit coupling a gap in r²SCAN is usually too narrow, so it needn't be nearer the real one than the gap without."], "caution": "The crystal's structure or ground state is in some doubt; see the notes after the results.", "structure": {"cell": {"a": 5.962, "b": 5.804, "c": 7.983, "beta": 90.44}, "sites": [["Pb", "2a", 0, 0, 0], ["Pb", "2a", 0.001, 0, 0.5207], ["Zr", "2a", 0.4454, 0, 0.2727], ["Ti", "2a", 0.4693, 0, 0.7731], ["O", "2a", 0.3984, 0, 0.0136], ["O", "2a", 0.4001, 0, 0.5399], ["O", "4b", 0.1559, 0.2506, 0.7797], ["O", "4b", 0.1641, 0.2363, 0.2844]], "relaxed_in": "r²SCAN", "starting_structure": "a calculated one from the Alexandria database"}, "values": {"r²SCAN_gap_without_the_coupling_eV": 3.21, "r²SCAN_gap_with_the_coupling_eV": 3.0, "valence_top_at": "near k = (0, 0, 0.02)", "conduction_bottom_at": "near k = (0, 0.02, 0)", "valence_spin_splitting_meV": 14, "valence_spin_splitting_coefficient_α_eV_Å": 0.44, "conduction_spin_splitting_meV": 9, "conduction_spin_splitting_coefficient_α_eV_Å": 0.21}, "ground_state": {"method": "r²SCAN", "program": "dft", "energy_above_hull_meV_per_atom": 29, "magnetic_order": "none"}, "notes_on_the_results": {"notes": ["Without the coupling, the conduction edge at Γ has three levels within 534 meV. With it, the second pair of levels there lies 216 meV higher than the first, and the third 677 meV higher. The closest fit to one threefold level has a split-off energy of 281 meV. That doesn't count as a value, since levels so far apart may be unrelated, and fit by chance.", "Without the coupling, the valence edge isn't a threefold level that lies clear of the other bands, so it gets no split-off energy.", "Spins at the valence edge: the band's two branches lie 14 meV apart. The edge lies 0.016 Å⁻¹ from Γ, where time reversal makes them meet, and 4.0 meV higher than the band there. Near Γ they part by 2αk, with a linear coefficient α of 0.44 eV Å roughly along [0 0 1], 0.16 along [0 1 0], and next to nothing at right angles to both. The spins mix Rashba's pattern with Dresselhaus's. Their component along any one axis makes up at most 89% of their squared length, with each direction of k weighted by its splitting squared. By the same measure, Rashba's pattern makes up 82%.", "Spins at the conduction edge: the band's two branches lie 8.7 meV apart. The edge lies 0.023 Å⁻¹ from Γ, where time reversal makes them meet, and 1.8 meV lower than the band there. Near Γ they part by 2αk, with a linear coefficient α of 0.21 eV Å roughly across [1 0 0] and next to nothing along it. The spins mix Rashba's pattern with Dresselhaus's. Their component along any one axis makes up at most 56% of their squared length, with each direction of k weighted by its splitting squared. By the same measure, Rashba's pattern makes up 24%.", "The remaining notes are on the crystal's structure and ground state.", "Another structure of this formula, one from the Materials Project in space group P4mm, lies 8 meV per atom below the crystal."]}, "run_times": {"this_property": ["r²SCAN+SOC single point with band energies (10 atoms, 64 k-points, with a search for the band edges over many further k-points): 19 s on 16 vCPUs (AMD EPYC)."]}}